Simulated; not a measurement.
{"formula": "Tl2CeCl6", "space_group": "P2_1/c", "property": "electric field gradients and quadrupole couplings", "method": {"name": "r²SCAN+rVV10", "program": "dft", "known_error": "In our tests on 74 crystals, 83 quadrupole couplings of various elements lay typically 10% from the measured ones, and within 25% four times in five, though small ones can be far off."}, "notes": ["The gradients are for atoms at rest. Vzz is the tensor's principal value of largest size. A coupling is the size of eQVzz/h, for the isotope's tabulated quadrupole moment Q (Stone, IAEA, INDC(NDS)-0833, 2021). A site's number counts its element's sites in the structure's order.", "Spin–orbit coupling is left out, which can move the gradients at and beside Tl and Ce. In our tests it moved some heavy elements' by next to nothing, and Bi's in Bi₂Se₃ by over half.", "We haven't compared a gradient at Tl with measurement, so the known error doesn't cover it.", "The remaining notes are on the crystal's structure and ground state.", "Without spin–orbit coupling, the gap in r²SCAN+rVV10 of a halide of Tl or Pb is typically about 10% too narrow."], "caution": "Some of these results are doubtful; see the notes after them.", "structure": {"cell": {"a": 7.168, "b": 7.334, "c": 12.356, "beta": 124.5}, "sites": [["Tl", "4e", 0.2687, 0.0579, 0.7538], ["Ce", "2a", 0, 0, 0], ["Cl", "4e", 0.1806, 0.0069, 0.2527], ["Cl", "4e", 0.2365, 0.7071, 0.0338], ["Cl", "4e", 0.3316, 0.2041, 0.0359]], "relaxed_in": "r²SCAN+rVV10", "starting_structure": "a calculated one from the Alexandria database"}, "values": {"sites": {"Tl": {"Vzz_1e21_V_per_m2": -3.25, "asymmetry": 0.84}, "Ce": {"Vzz_1e21_V_per_m2": -1.54, "asymmetry": 0.73}, "Cl1": {"Vzz_1e21_V_per_m2": 1.54, "asymmetry": 0.89, "Vzz_axis": "at 24° to its shortest bond (to Ce)", "isotope": "35Cl", "quadrupole_coupling_size_MHz": 3.04, "highest_NQR_line_MHz": 1.71}, "Cl2": {"Vzz_1e21_V_per_m2": 2.01, "asymmetry": 0.85, "Vzz_axis": "at 18° to its shortest bond (to Ce)", "isotope": "35Cl", "quadrupole_coupling_size_MHz": 3.97, "highest_NQR_line_MHz": 2.21}, "Cl3": {"Vzz_1e21_V_per_m2": 1.41, "asymmetry": 0.94, "Vzz_axis": "at 15° to its shortest bond (to Ce)", "isotope": "35Cl", "quadrupole_coupling_size_MHz": 2.78, "highest_NQR_line_MHz": 1.59}}}, "ground_state": {"method": "r²SCAN+rVV10", "program": "dft", "energy_above_hull_meV_per_atom": 18, "magnetic_order": "none"}, "notes_on_the_results": {"notes": ["By Löwdin's projections, Cl1's p orbital along the axis of Vzz holds 1.74 electrons, and the two across it 1.80 each on average; Cl2's p orbital along the axis of Vzz holds 1.73 electrons, and the two across it 1.81 each on average; Cl3's p orbital along the axis of Vzz holds 1.74 electrons, and the two across it 1.80 each on average. These counts move charge from anions to cations, so they compare only between sites with like neighbours, and to about 0.03 electron. In our tests an imbalance of under 0.2 electron followed the gradient poorly.", "Where the asymmetry is near 1, Vzz's sign and axis say little.", "The remaining notes are on the crystal's structure and ground state.", "The crystal's relaxation moved far from the starting structure."]}, "run_times": {"this_property": ["r²SCAN+rVV10 single point with electric field gradients (18 atoms, 72 k-points): 57 s on 16 vCPUs (Intel Xeon).", "r²SCAN+rVV10 single point (18 atoms, 72 k-points): 44 s on 16 vCPUs (Intel Xeon).", "Together these used 27 vCPU-minutes."]}}